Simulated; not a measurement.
{"fragment": "B", "formula": "B", "covered_by": "O*, 9 in the cell, or 8.0 a nm²", "face": "Mo(110)", "about": "Part of a network of reactions for the thermal atomic layer deposition of Mo on itself. The slab was cut from the crystal at rev-vdW-DF2's lattice (a = 3.149 Å), and is 6.7 Å thick, with its lowest 50% of atoms held. In rev-vdW-DF2's tests of this slab with Cl, CO and an adatom, a finer k-mesh than the energies' moved an energy of adsorption by up to 0.03 eV (1.5%), a wider cell (where the site was the same) by 0.02 eV (0.8%), and more held layers by 0.02 eV (0.9%), where the percentages are of those energies' mean size. ", "method": "Plane-wave PAW DFT in our DFT code. rev-vdW-DF2 made the structures and vibrations, from starts that learned potentials proposed, and r²SCAN+rVV10, optB88-vdW and RPBE are single points on those structures. optB88-vdW is close kin to rev-vdW-DF2, so their agreement shows little. RPBE has no dispersion, so it binds large fragments too weakly, to the slab and to each other. A star marks what is adsorbed. Energies are electronic, with no zero-point energy unless they say so. PET-MAD ran with D3 dispersion. The slab is Mo64, with its lowest 32 atoms held, in a cell of 1.12 nm² by 20 Å, with a dipole correction. Its k-mesh is 2×2 shifted for structures and 3×3 for energies, which are extrapolated from a Gaussian smearing of 0.2 eV. Each energy had a search for lower electronic states. rev-vdW-DF2's also tested for a magnet, and the other methods have spin only where it found one. In a bond or a structure the slab's atoms are marked (s) and the layer's (l), and z is from the slab's highest atom under the layer alone. Atoms count as bonded within 1.22 times the sum of their covalent radii plus 0.1 Å, and hollows of different stacking aren't told apart. Wavenumbers are with the slab held still, so by the reduced mass the stretch of a bond to one of its atoms is too low, by up to about half where that atom is much the lighter. The layer is held still too, so the stretch of a heavy atom's bond to one of its light atoms can be several times too low. The layer's copies are spectators, and whatever the equation names is added to them. Every structure has that same count, which stay whole on the slab but are arranged anew, and its energy is taken against the layer alone, as its own search arranged it, which needn't be the lowest way. What is added can squeeze the spectators into the rest of a small cell, which can cost more than on a wide face at this coverage. Only a metal atom that is added, bare or in a complex, may bond to spectators, and not if one of its ligands is their like. Any other bond to one counts as another species, and so as another step. Whether such a layer would form, or last at a process's temperature, isn't tested here.", "the_layer_alone_in_rev-vdW-DF2": {"copies_by_their_bonds": {"O to 3 Mo": 9}}, "known_errors": ["Against 9 binding energies of H, O and small molecules on Ru, Rh and Ir, derived from measurements, the mean absolute error was 0.33 eV (29% of the mean size) in rev-vdW-DF2, 0.49 (43%) in r²SCAN+rVV10, 0.33 (29%) in optB88-vdW and 0.29 (25%) in RPBE. In rev-vdW-DF2, all of them were too strong. RPBE's error is mostly that of NH₃ and two alkanes, which it binds too weakly or not at all. In rev-vdW-DF2, 7 differences between them of over 0.2 eV (0.61 on average) were 25% off, and 100% had the right sign. So rev-vdW-DF2 missed our pass mark (0.2 eV and 25%, with differences under 50% off and 85% right in sign). Trends between faces are barely tested. No measured case had a halogen, a precursor or a large ligand, or was on Mo or a compound.", "No measured case had B, Si, P, a bare cluster or a C–C scission, and the error in an energy of formation grows with each atom.", "That check is of clean faces. Among spectators only two values were checked, water's binding among O on Ru and CO's barrier to burning among O on Rh (with 0.44 of a layer, against the measured 0.5), and the mean absolute error was 0.18 eV (20% of the mean size) in rev-vdW-DF2, 0.33 (37%) in r²SCAN+rVV10, 0.18 (21%) in optB88-vdW and 0.27 (30%) in RPBE. These are too few for a pass.", "A lower arrangement may exist. A fragment that is no step's reactant has seldom had such a start.", "Of 161 random states and tops on covered faces, a search twice as long from another seed found one lower by over 0.1 eV for 29 (18%), by 1.12 eV at most, and only a higher one for 25. It found one for 1 of the 2 that had none.", "In 14 random cases with no spin in the narrower cells, VASP's r²SCAN+rVV10 gave the saddles' heights over their two ends within 0.008 eV of this program's on average (1.0% of their mean size), and 0.04 eV at worst."], "search": "The learned potential PET-MAD relaxed 72 starts, and then 32 changes to the lowest. Some were set aside, as it bonded to a spectator (10 starts). Another learned potential relaxed the lowest again. DFT relaxed 2 of the proposed structures.", "reaction": "BH3(g) → B* + 1.5 H2(g)", "its_energy_eV": {"covered": {"rev-vdW-DF2": -0.71, "r²SCAN+rVV10": -0.75, "optB88-vdW": -0.45, "RPBE": -0.32, "range": "0.43 eV, 77% of their mean size (0.30 eV without RPBE)", "signs": "agree"}, "clean": {"rev-vdW-DF2": -0.97, "r²SCAN+rVV10": -1.07, "optB88-vdW": -0.84, "RPBE": -0.77}}, "rise_from_the_clean_face_eV": {"rev-vdW-DF2": 0.26, "r²SCAN+rVV10": 0.32, "optB88-vdW": 0.39, "RPBE": 0.45, "range": "0.19 eV, 54% of their mean size (0.13 eV without RPBE)", "signs": "agree"}, "in_rev-vdW-DF2": {"bonded": "B to 5 Mo", "bonded_on_the_clean_face": "B to 4 Mo", "bonds_to_the_slab_Å": {"B1–Mo(s)": [2.04, 2.05, 2.17, 2.18, 2.48]}, "bader_charge_e": -0.88, "work_function_eV": {"the_layer_alone": 5.43, "with_it": 5.68}, "wavenumbers_cm-1": "262 602 819", "to_the_nearest_spectators_Å": ["B1–O(l) 3.31", "B1–O(l) 3.32", "B1–O(l) 3.52"], "structure_Å": "B1 0.00 0.00 0.19; Mo(s) 0.04 -0.06 -2.28; Mo(s) -1.78 1.21 -0.15; Mo(s) -1.20 -1.64 -0.09; Mo(s) 1.26 1.57 -0.09; Mo(s) 1.74 -1.25 -0.16; O(l) -1.46 2.88 0.95; O(l) 1.45 -2.89 0.96; O(l) 1.33 3.12 1.14"}, "run_times": ["a search for a fragment's layers with the learned potential PET-MAD (89 atoms): 1,288 s on 16 vCPUs (AMD EPYC).", "anneals by molecular dynamics, and relaxations with a learned potential, and not DFT (73 atoms): 126 s on one shared H100.", "relaxations with a learned potential, and not DFT, 2 runs (73 to 74 atoms): 1 s each on one shared H100.", "rev-vdW-DF2 relaxation of a slab in our DFT code, 7 runs (73 to 74 atoms): 36 to 233 s each on 16 vCPUs (AMD EPYC, Intel Xeon).", "rev-vdW-DF2 single point on a slab in our DFT code, with a search for lower electronic states, 4 runs (73 to 74 atoms): 16 to 264 s each on 16 vCPUs (AMD EPYC).", "a search for a fragment's poses with the learned potential PET-MAD (65 atoms): 39 s on 16 vCPUs (AMD EPYC).", "a search for a fragment's poses among spectators with the learned potential PET-MAD (74 atoms): 269 s on 16 vCPUs (Intel Xeon).", "r²SCAN+rVV10 single point on a slab in our DFT code, with a search for lower electronic states, 2 runs (73 to 74 atoms): 93 to 121 s each on 16 vCPUs (AMD EPYC).", "optB88-vdW single point on a slab in our DFT code, with a search for lower electronic states, 2 runs (73 to 74 atoms): 29 to 50 s each on 16 vCPUs (AMD EPYC).", "RPBE single point on a slab in our DFT code, with a search for lower electronic states, 2 runs (73 to 74 atoms): 29 to 52 s each on 16 vCPUs (AMD EPYC).", "rev-vdW-DF2 force constants of an adsorbate by finite differences in our DFT code (74 atoms): 135 s on 16 vCPUs (Intel Xeon)."]}